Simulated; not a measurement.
{"capacitor": "A film of polar (Pca2₁) Hf₀.₅Zr₀.₅O₂ (001), 8 cation planes thick, at the polar bulk's lattice, between O-ended RuO₂(100) electrodes, with 1/2 O removed and 1/2 F added for each outermost cation at the top face", "model": "It's a periodic stack at 0 K, which starts as one domain with abrupt, coherent interfaces, though the search may move their outermost anions. One slab of the electrode joins the film's top to the next image's bottom, which shorts the capacitor. The cell's area is 79.2 Å², each plane has 6 of the film's cations, and the electrodes are strained onto it. The alloy is one ordered arrangement, with the same composition in every layer, so its gap can differ from a random alloy's. Unless a change is named, the film starts stoichiometric, with each face ending in half of a plane of O, one for each outermost cation. Polarisation is counted from the cubic fluorite's, with every O kept between its two planes of cations.", "method": "Plane-wave PAW DFT in VASP 6.6.1 at 520 eV, with 2 irreducible k-points, Gaussian smearing of 0.15 eV and no spin. For each face the learned potential PET-MAD proposed structures, from a basin-hopping search of the registry and the outermost atoms' places, at one orientation of the electrode. Where it found several low ones, they were ranked by three DFT steps each, in a film of 6 cation planes whose middle was held as in the bulk. The whole stack's atoms and its third cell vector were then relaxed in r²SCAN+rVV10, with PET-MAD proposing the steps. Every other method is a single point on that structure. A barrier is the distance from the Fermi level to the film's band edge, extrapolated to its outermost cations along the straight line of the electrostatic potential at its middle's atoms, whose slope is the field. In a polar (001) fluorite that line is fitted with a tail from each face, which falls to 31% a plane, so its field is the one that the middle would have without the faces' distortions. r²SCAN+rVV10's edges are those of a crystal that repeats the film's middle, on a Γ-centred mesh and without spin–orbit coupling. Each other method's edges are those, moved by its difference from r²SCAN+rVV10 in the bulk. r²SCAN+rVV10, PBEsol, LDA and RPBE, whose gaps are too small, are each self-consistent in the whole stack, as is TASK, whose gap is wider. The values with HSE06's edges keep r²SCAN+rVV10's potential and Fermi level in the stack. The polarisation is the Berry phase of the crystal that repeats the middle, and the displacement field adds the electrons' response to the film's field, by PBEsol's optical permittivity. A layer's offset is null where it lacks a fifth or more of the bulk's anions. A contact is a pair within 1.2 times the sum of its covalent radii, and isn't a bond where anions lie between two metals.", "known_errors": "These ideal interfaces miss our marks against measured ones, which are rough, oxidised and full of defects. Our 52 barriers with HSE06's edges are a mean of 0.6 eV (28%) off, counting three that we couldn't calculate as wholly wrong, and their changes between electrodes 0.47 eV (94%), with 71% of signs right. In GaN the Fermi level always came out too near the valence band, by up to 1.2 eV. In our own tests, HSE06 in the whole stack differed from its edges alone by a mean of 0.15 eV, and by up to 0.7 (25%). An electrode twice as thick moved two stacks' barriers by up to 0.07 eV (3%), and Quantum ESPRESSO matched VASP's PBEsol barriers to a mean of 0.01 eV (under 1%). The barriers' changes on switching also miss our mark. Eight are a mean of 0.7 eV (130%) from measured ones, which is worse than guessing no change. SrRuO₃'s screening length on BaTiO₃ is 2.1 and 3.4 times two measured ones. An electrode twice as thick moved two stacks' changes by 0.05 eV (14 and 10%). The four built-in voltages that we checked against measurements were a mean of 1.3 V (about 190%) off, and two had the wrong sign. These energies have no measured values to be checked against. Faces of nearly the same energy can have very different barriers, and the search can miss a lower one. Between HfO₂, Hf₀.₅Zr₀.₅O₂ and ZrO₂ on one electrode, beyond the usual shift between those films, 30% of the barriers differed by over 0.25 eV (14% of their mean), and the worst by 2.5 eV, which can reverse the change on switching. So such a difference may come from the face that was found, and not from the film or electrode.", "numerical_checks": {"polarised_upwards": "The relaxation took 7 DFT points, and left a largest force of 0.029 eV/Å. With the faces' tails fitted, r²SCAN+rVV10's voltage across the film, as the top's barrier less the bottom's, is -1.41 V, where a plain line gives -1.46. A single point with spin ended with moments of up to 1.37 µB, on Ru, and an energy 1.208 eV a cell lower. A finer k-mesh moves PBEsol's barriers by up to 0.003 eV (0.1% of its gap), and the voltage across the film from -1.253 to -1.247 V (by 0%). Spin moves r²SCAN+rVV10's barriers by up to 0.098 eV (2.1% of its gap), and the voltage across the film from -1.408 to -1.496 V (by 6%).", "polarised_downwards": "The relaxation took 7 DFT points, and left a largest force of 0.020 eV/Å. With the faces' tails fitted, r²SCAN+rVV10's voltage across the film, as the top's barrier less the bottom's, is 1.17 V, where a plain line gives 1.16. A single point with spin ended with moments of up to 1.25 µB, on Ru, and an energy 1.260 eV a cell lower. A finer k-mesh moves PBEsol's barriers by up to 0.007 eV (0.2% of its gap), and the voltage across the film from 1.033 to 1.031 V (by 0%). Spin moves r²SCAN+rVV10's barriers by up to 0.139 eV (3.0% of its gap), and the voltage across the film from 1.170 to 1.219 V (by 4%)."}, "doubts": ["In the capacitor that it's compared with, spin moves r²SCAN+rVV10's barriers by up to 0.140 eV (3.0% of its gap), and the voltage across the film from -1.591 to -1.704 V (by 7%)."], "the_film's_bulk": {"lattice": "stress-free", "atoms_in_its_cell": 12, "that_cell's_r²SCAN+rVV10_edges_A": [5.245, 5.035, 5.057], "angles_deg": [90.0, 90.0, 90.0], "gaps_eV": {"r²SCAN+rVV10": 4.59, "PBEsol": 4.03, "LDA": 3.97, "RPBE": 4.14, "TASK": 5.33, "HSE06": 5.75}, "the_polar_phase's_r²SCAN+rVV10_polarisation_across_the_film_uC_per_cm2": 54.7, "its_PBEsol_optical_permittivity": 5.22}, "the_electrodes": {"crystal": "rutile RuO₂", "face": "O-ended RuO₂(100)", "r²SCAN+rVV10_bulk_a_b_c_A": [4.474, 4.474, 3.113], "principal_strains_to_fit_the_film_percent": [-1.3, -4.0], "atomic_planes": 15, "atoms_in_its_first_plane": {"O": 6}}, "on_switching": {"about": "Each polarity has its own lowest interfaces, so these include any change in their bonding or registry, which a real electrode may not follow. The effective screening length is ε₀ times the barrier's change over the displacement field's, and is negative where that bonding outweighs the imperfect screening.", "the_bottom_electrode": {"electron_barrier_with_the_polarisation_pointing_away_less_towards_it_eV": {"r²SCAN+rVV10": 1.6, "PBEsol": 1.46, "LDA": 1.46, "RPBE": 1.46, "TASK": 1.75, "the_methods_agree_in_sign": "yes", "PBEsol_on_a_finer_k-mesh": 1.45, "r²SCAN+rVV10_with_spin": 1.73}, "r²SCAN+rVV10_effective_screening_length_A": 0.193}, "the_top_electrode": {"electron_barrier_with_the_polarisation_pointing_away_less_towards_it_eV": {"r²SCAN+rVV10": 0.97, "PBEsol": 0.83, "LDA": 0.83, "RPBE": 0.85, "TASK": 1.07, "the_methods_agree_in_sign": "yes", "PBEsol_on_a_finer_k-mesh": 0.83, "r²SCAN+rVV10_with_spin": 0.98}, "r²SCAN+rVV10_effective_screening_length_A": 0.117}, "built-in_voltage_as_the_top's_electron_barrier_less_the_bottom's_interpolated_to_no_displacement_field_V": {"r²SCAN+rVV10": -0.18, "PBEsol": -0.16, "LDA": -0.16, "RPBE": -0.16, "TASK": -0.2, "the_methods_agree_in_sign": "yes"}, "mean_of_the_two_electron_barriers_upwards_less_downwards_eV": {"r²SCAN+rVV10": 0.32, "PBEsol": 0.32, "LDA": 0.32, "RPBE": 0.3, "TASK": 0.34, "the_methods_agree_in_sign": "yes"}, "energy_polarised_upwards_less_downwards_J_per_m2": {"r²SCAN+rVV10": 0.34, "PBEsol": 0.3, "LDA": 0.31, "RPBE": 0.29, "the_methods_agree_in_sign": "yes", "PBEsol_on_a_finer_k-mesh": 0.3, "r²SCAN+rVV10_with_spin": 0.35}, "r²SCAN+rVV10_voltage_on_the_top_electrode_that_would_make_both_equally_stable_to_first_order_V": -0.46}, "what_the_change_does": {"about": "These are against the same capacitor with no change. The changed face was searched afresh, so they include any change in its reconstruction or registry, which can outweigh a small change's own effect. The O goes to O₂ and the F comes from F₂ at 0 K, with no zero-point energy or correction of the molecule's binding.", "without_the_change": "It stays polar, with 64% of the bulk's polarisation across its middle, though at a face it became distorted.", "polarised_upwards": {"outcome": "It stays polar, with 71% of the bulk's polarisation across its middle.", "shift_of_the_top's_electron_barrier_eV": {"r²SCAN+rVV10": 0.06, "PBEsol": 0.08, "LDA": 0.09, "RPBE": 0.07, "TASK": 0.06, "the_methods_agree_in_sign": "yes"}, "energy_of_the_change_eV_for_each_atom_replaced": {"r²SCAN+rVV10": -1.37, "PBEsol": -1.06, "LDA": -0.99, "RPBE": -1.24, "the_methods_agree_in_sign": "yes", "PBEsol_on_a_finer_k-mesh": -1.08, "r²SCAN+rVV10_with_spin": -1.26}}, "polarised_downwards": {"outcome": "It stays polar, with 76% of the bulk's polarisation across its middle.", "shift_of_the_top's_electron_barrier_eV": {"r²SCAN+rVV10": -0.56, "PBEsol": -0.53, "LDA": -0.52, "RPBE": -0.52, "TASK": -0.61, "the_methods_agree_in_sign": "yes"}, "energy_of_the_change_eV_for_each_atom_replaced": {"r²SCAN+rVV10": -1.93, "PBEsol": -1.56, "LDA": -1.51, "RPBE": -1.72, "the_methods_agree_in_sign": "yes", "PBEsol_on_a_finer_k-mesh": -1.57, "r²SCAN+rVV10_with_spin": -1.84}}}, "polarised_upwards": {"outcome": "It stays polar, with 71% of the bulk's polarisation across its middle.", "between_the_outermost_cation_planes_A": 17.73, "barriers_at_the_bottom_and_top_eV": {"HSE06's edges on r²SCAN+rVV10's line-up": {"for_electrons": [4.03, 2.62], "for_holes": [1.72, 3.13]}, "r²SCAN+rVV10": {"for_electrons": [3.61, 2.2], "for_holes": [0.99, 2.4]}, "PBEsol": {"for_electrons": [3.12, 1.86], "for_holes": [0.91, 2.16]}, "LDA": {"for_electrons": [3.07, 1.82], "for_holes": [0.91, 2.16]}, "RPBE": {"for_electrons": [3.23, 1.96], "for_holes": [0.91, 2.18]}, "TASK": {"for_electrons": [4.17, 2.62], "for_holes": [1.16, 2.71]}, "PBEsol_on_a_finer_k-mesh": {"for_electrons": [3.11, 1.87], "for_holes": [0.91, 2.16]}, "r²SCAN+rVV10_with_spin": {"for_electrons": [3.6, 2.1], "for_holes": [1.0, 2.49]}}, "upward_field_in_the_film_MV_per_cm": {"r²SCAN+rVV10": -7.9, "PBEsol": -7.1, "LDA": -7.0, "RPBE": -7.1, "TASK": -8.7}, "r²SCAN+rVV10_in_the_middle": {"upward_polarisation_of_its_structure_at_no_field_uC_per_cm2": 38.9, "upward_displacement_field_uC_per_cm2": 35.2, "strain_across_the_film_percent": 0.3}, "r²SCAN+rVV10_cation_planes_from_the_bottom": {"height_A": [0.0, 2.5, 5.08, 7.61, 10.15, 12.68, 15.23, 17.73], "cations'_offset_above_their_layer's_anions_A": [null, 0.16, 0.21, 0.22, 0.22, 0.22, 0.22, null], "that_offset_in_the_bulk_A": [0.29, 0.29, 0.29, 0.29, 0.29, 0.29, 0.29, 0.29], "states_at_the_Fermi_level_per_eV_and_cation": [0.058, 0.0034, 0.00044, 3.1e-05, 9.2e-06, 9e-05, 0.0015, 0.03], "nearest_phase_of_each_pair_of_neighbouring_layers": ["polar upwards, but distorted", "polar upwards", "polar upwards", "polar upwards", "polar upwards", "polar upwards", "polar upwards"], "cations'_mean_Bader_charge_e": [2.66, 2.67, 2.67, 2.67, 2.67, 2.67, 2.67, 2.63]}, "r²SCAN+rVV10_interfaces": {"bottom": {"outermost_cations_to_the_electrode's_first_plane_A": 1.7, "that_plane's_buckling_A": 0.4, "outermost_non-metals'_heights_beyond_those_cations_A": {"O": [1.07, 1.14, 1.2, 1.22, 1.28, 1.53]}, "contacts_from_the_film_to_the_electrode": [{"pair": "O–Ru", "per_nm2": 7.6, "shortest_and_mean_A": [1.82, 1.92]}, {"pair": "Hf–O", "per_nm2": 6.3, "shortest_and_mean_A": [2.11, 2.35]}, {"pair": "Zr–O", "per_nm2": 5.0, "shortest_and_mean_A": [2.14, 2.32]}, {"pair": "Zr–Ru", "per_nm2": 7.6, "shortest_and_mean_A": [2.93, 3.36]}, {"pair": "Hf–Ru", "per_nm2": 6.3, "shortest_and_mean_A": [3.06, 3.21]}], "the_film_is_reconstructed_here": "Its atoms under the outermost cations lie up to 0.8 Å from the bulk's sites.", "Bader_charge_of_the_electrode's_nearer_half_e_per_nm2": -0.82, "outermost_non-metals'_mean_Bader_charges_e": {"O": -1.05}, "search": "PET-MAD relaxed 192 structures, and DFT tried 4. In J/m² over the chosen one they had 0.00, 0.00, 0.01, 0.05 in r²SCAN+rVV10, roughly, and 0.00, 0.00, 0.00, 0.14 on PET-MAD."}, "top": {"outermost_cations_to_the_electrode's_first_plane_A": 1.33, "that_plane's_buckling_A": 0.42, "outermost_non-metals'_heights_beyond_those_cations_A": {"F": [0.42, 1.2, 1.27], "O": [0.63, 0.72, 0.81]}, "contacts_from_the_film_to_the_electrode": [{"pair": "O–Ru", "per_nm2": 3.8, "shortest_and_mean_A": [2.01, 2.07]}, {"pair": "Zr–O", "per_nm2": 7.6, "shortest_and_mean_A": [2.03, 2.16]}, {"pair": "F–Ru", "per_nm2": 2.5, "shortest_and_mean_A": [2.04, 2.09]}, {"pair": "Hf–O", "per_nm2": 6.3, "shortest_and_mean_A": [2.07, 2.1]}, {"pair": "Hf–Ru", "per_nm2": 5.0, "shortest_and_mean_A": [2.66, 3.1]}, {"pair": "Zr–Ru", "per_nm2": 7.6, "shortest_and_mean_A": [2.79, 3.26]}], "the_film_is_reconstructed_here": "Its atoms under the outermost cations lie up to 0.6 Å from the bulk's sites.", "how_its_atoms_are_counted": "Some like atoms of neighbouring planes overlap in height. ", "Bader_charge_of_the_electrode's_nearer_half_e_per_nm2": -3.89, "outermost_non-metals'_mean_Bader_charges_e": {"F": -0.74, "O": -1.2}, "search": "PET-MAD relaxed 192 structures, and DFT tried 4. In J/m² over the chosen one they had 0.00, 0.14, 0.01, 0.17 in r²SCAN+rVV10, roughly, and 0.00, 0.09, 0.12, 0.16 on PET-MAD."}}, "r²SCAN+rVV10_structure": {"formula": "O153Hf24Zr24F3Ru30", "cell_A": [[5.245, 0.0, 0.0], [0.005, 15.105, 0.0], [-0.042, -6.203, 32.246]], "only_these_atoms_are_printed": "those from 0.7 Å inside the outermost cations' planes to 3.7 Å outside", "atoms_x_y_z_A": "O 4.25 12.64 -3.59; O 0.96 2.35 -3.59; O 0.81 10.07 -3.54; O 2.62 7.51 -3.48; O 4.49 4.92 -3.46; Ru 2.62 13.45 -2.76; Ru 1.19 0.53 -2.73; Ru 4.46 10.91 -2.69; Ru 1.00 8.31 -2.66; Ru 2.88 5.73 -2.63; Ru 4.71 3.12 -2.63; O 2.79 11.71 -1.87; O 4.91 1.27 -1.80; O 4.60 9.13 -1.76; O 0.99 14.02 -1.66; O 1.35 6.55 -1.64; O 2.33 1.33 -1.53; O 3.29 4.03 -1.47; O 0.17 11.56 -1.28; O 3.94 6.53 -1.22; O 0.65 3.72 -1.20; O 3.58 14.06 -1.14; O 1.81 9.13 -1.07; Zr 2.35 2.68 -0.04; Hf 4.94 5.10 -0.04; Hf 5.01 15.07 -0.03; Zr 2.45 7.46 0.02; Hf 0.14 9.91 0.04; Zr 2.67 12.63 0.06; Hf 5.07 7.27 17.55; Hf 0.03 2.71 17.67; Zr 2.72 14.96 17.71; Zr 2.36 10.21 17.72; Hf 5.24 12.71 17.82; Zr 2.58 4.86 17.91; F 4.42 0.94 18.14; O 1.65 1.49 18.36; O 3.74 11.43 18.45; O 1.54 6.49 18.54; O 3.73 3.48 18.85; F 5.09 8.76 18.93; O 4.14 6.10 18.97; O 0.99 11.29 19.00; F 1.38 13.87 19.00; O 4.02 13.85 19.13; O 1.05 3.82 19.17; O 2.52 8.88 19.27; Ru 2.70 7.08 20.19; Ru 1.23 2.02 20.25; Ru 4.61 4.52 20.29; Ru 4.46 12.09 20.29; Ru 1.04 9.65 20.33; Ru 2.66 14.68 20.49; O 2.95 5.30 21.05; O 4.68 10.38 21.13; O 2.92 12.84 21.13; O 1.20 7.88 21.14; O 4.85 2.78 21.18; O 1.13 0.33 21.25"}}, "polarised_downwards": {"outcome": "It stays polar, with 76% of the bulk's polarisation across its middle.", "between_the_outermost_cation_planes_A": 17.7, "barriers_at_the_bottom_and_top_eV": {"HSE06's edges on r²SCAN+rVV10's line-up": {"for_electrons": [2.43, 3.6], "for_holes": [3.32, 2.15]}, "r²SCAN+rVV10": {"for_electrons": [2.0, 3.17], "for_holes": [2.58, 1.41]}, "PBEsol": {"for_electrons": [1.66, 2.69], "for_holes": [2.36, 1.33]}, "LDA": {"for_electrons": [1.61, 2.65], "for_holes": [2.36, 1.32]}, "RPBE": {"for_electrons": [1.77, 2.82], "for_holes": [2.36, 1.31]}, "TASK": {"for_electrons": [2.42, 3.69], "for_holes": [2.89, 1.63]}, "PBEsol_on_a_finer_k-mesh": {"for_electrons": [1.67, 2.7], "for_holes": [2.35, 1.32]}, "r²SCAN+rVV10_with_spin": {"for_electrons": [1.87, 3.09], "for_holes": [2.72, 1.5]}}, "upward_field_in_the_film_MV_per_cm": {"r²SCAN+rVV10": 6.6, "PBEsol": 5.8, "LDA": 5.9, "RPBE": 5.9, "TASK": 7.1}, "r²SCAN+rVV10_in_the_middle": {"upward_polarisation_of_its_structure_at_no_field_uC_per_cm2": -41.5, "upward_displacement_field_uC_per_cm2": -38.4, "strain_across_the_film_percent": 0.3}, "r²SCAN+rVV10_cation_planes_from_the_bottom": {"height_A": [0.0, 2.46, 5.01, 7.55, 10.09, 12.62, 15.18, 17.7], "cations'_offset_above_their_layer's_anions_A": [null, -0.21, -0.22, -0.23, -0.23, -0.22, -0.19, null], "that_offset_in_the_bulk_A": [-0.29, -0.29, -0.29, -0.29, -0.29, -0.29, -0.29, -0.29], "states_at_the_Fermi_level_per_eV_and_cation": [0.05, 0.0026, 0.00016, 1.3e-05, 1e-05, 0.00013, 0.0013, 0.029], "nearest_phase_of_each_pair_of_neighbouring_layers": ["polar downwards, but distorted", "polar downwards", "polar downwards", "polar downwards", "polar downwards", "polar downwards", "polar downwards"], "cations'_mean_Bader_charge_e": [2.62, 2.66, 2.67, 2.67, 2.67, 2.67, 2.67, 2.67]}, "r²SCAN+rVV10_interfaces": {"bottom": {"outermost_cations_to_the_electrode's_first_plane_A": 1.48, "that_plane's_buckling_A": 0.54, "outermost_non-metals'_heights_beyond_those_cations_A": {"O": [0.76, 0.77, 0.86, 0.98, 1.04, 1.26]}, "contacts_from_the_film_to_the_electrode": [{"pair": "O–Ru", "per_nm2": 7.6, "shortest_and_mean_A": [1.86, 2.01]}, {"pair": "Zr–O", "per_nm2": 6.3, "shortest_and_mean_A": [2.03, 2.18]}, {"pair": "Hf–O", "per_nm2": 5.0, "shortest_and_mean_A": [2.03, 2.1]}, {"pair": "Hf–Ru", "per_nm2": 7.6, "shortest_and_mean_A": [2.67, 3.32]}, {"pair": "Zr–Ru", "per_nm2": 7.6, "shortest_and_mean_A": [2.93, 3.22]}], "the_film_is_reconstructed_here": "Its atoms under the outermost cations lie up to 0.7 Å from the bulk's sites.", "Bader_charge_of_the_electrode's_nearer_half_e_per_nm2": -2.37, "outermost_non-metals'_mean_Bader_charges_e": {"O": -1.15}, "search": "PET-MAD relaxed 192 structures, and DFT tried 4. In J/m² over the chosen one they had 0.00, 0.00, 0.06, 0.03 in r²SCAN+rVV10, roughly, and 0.00, 0.00, 0.05, 0.08 on PET-MAD."}, "top": {"outermost_cations_to_the_electrode's_first_plane_A": 1.65, "that_plane's_buckling_A": 0.4, "outermost_non-metals'_heights_beyond_those_cations_A": {"F": [1.2, 1.24, 1.51], "O": [1.1, 1.14, 1.29]}, "contacts_from_the_film_to_the_electrode": [{"pair": "O–Ru", "per_nm2": 3.8, "shortest_and_mean_A": [1.98, 1.99]}, {"pair": "F–Ru", "per_nm2": 3.8, "shortest_and_mean_A": [2.03, 2.07]}, {"pair": "Zr–O", "per_nm2": 5.0, "shortest_and_mean_A": [2.12, 2.32]}, {"pair": "Hf–O", "per_nm2": 6.3, "shortest_and_mean_A": [2.13, 2.27]}, {"pair": "Zr–Ru", "per_nm2": 6.3, "shortest_and_mean_A": [2.92, 3.31]}, {"pair": "Hf–Ru", "per_nm2": 6.3, "shortest_and_mean_A": [3.05, 3.27]}], "the_film_is_reconstructed_here": "Its atoms under the outermost cations lie up to 0.6 Å from the bulk's sites.", "Bader_charge_of_the_electrode's_nearer_half_e_per_nm2": -1.62, "outermost_non-metals'_mean_Bader_charges_e": {"F": -0.73, "O": -1.15}, "search": "PET-MAD relaxed 192 structures, and DFT tried 4. In J/m² over the chosen one they had 0.00, 0.01, 0.19, 0.16 in r²SCAN+rVV10, roughly, and 0.00, 0.04, 0.20, 0.21 on PET-MAD."}}, "r²SCAN+rVV10_structure": {"formula": "O153Hf24Zr24F3Ru30", "cell_A": [[5.245, 0.0, 0.0], [0.005, 15.105, 0.0], [2.01, 1.125, 32.234]], "only_these_atoms_are_printed": "those from 0.7 Å inside the outermost cations' planes to 3.7 Å outside", "atoms_x_y_z_A": "O 2.25 12.63 -3.44; O 0.53 15.09 -3.43; O 3.99 2.45 -3.41; O 4.03 10.08 -3.40; O 0.48 7.56 -3.34; O 2.29 5.02 -3.28; Ru 0.65 13.35 -2.64; Ru 2.42 10.88 -2.63; Ru 4.20 0.71 -2.56; Ru 4.12 8.34 -2.51; Ru 0.66 5.80 -2.49; Ru 2.48 3.21 -2.47; O 0.81 11.54 -1.76; O 2.45 9.12 -1.65; O 2.61 1.39 -1.57; O 4.18 14.06 -1.38; O 4.30 6.55 -1.33; O 0.06 1.43 -1.26; O 1.09 4.16 -1.22; O 3.43 11.58 -1.04; O 1.63 6.71 -0.98; O 3.68 3.74 -0.86; O 1.39 13.85 -0.77; O 4.83 9.17 -0.76; Hf 5.12 12.49 -0.23; Zr 2.79 15.07 -0.10; Zr 2.71 5.28 -0.06; Hf 0.14 2.84 0.07; Zr 3.02 9.94 0.12; Hf 0.14 7.51 0.20; Hf 5.20 10.23 17.62; Zr 2.63 7.50 17.63; Zr 2.82 2.38 17.63; Zr 2.91 12.67 17.72; Hf 0.27 5.11 17.78; Hf 0.42 14.87 17.85; O 3.63 11.06 18.80; O 1.78 6.09 18.85; F 4.71 1.32 18.90; F 5.24 8.58 18.95; O 1.50 13.59 19.00; O 2.09 1.04 19.12; F 3.07 3.66 19.21; O 4.14 13.71 19.26; O 4.38 6.13 19.32; O 0.83 11.00 19.40; O 0.49 3.75 19.48; O 2.60 8.47 19.52; Ru 2.61 14.49 20.36; Ru 4.50 11.90 20.37; Ru 0.81 1.99 20.43; Ru 2.81 6.76 20.45; Ru 1.07 9.37 20.50; Ru 4.32 4.55 20.54; O 2.89 12.72 21.21; O 1.02 0.18 21.22; O 4.69 10.17 21.27; O 1.23 7.60 21.33; O 4.54 2.74 21.35"}}, "notes_on_the_results": {"doubts": ["With the film polarised upwards, the top electrode's plane 1, counted from the film, rearranged, with atoms 0.5 Å (rms) from its crystal's sites.", "With the film polarised downwards, spin moves r²SCAN+rVV10's barriers by up to 0.139 eV (3.0% of its gap), and the voltage across the film from 1.170 to 1.219 V (by 4%).", "Spin moves one of its differences of energy by 0.35 eV a cell (by 8%), as is shown beside it."]}, "run_times": ["r²SCAN+rVV10 relaxation of the film's bulk crystal in VASP (12 atoms): 974 s on 32 vCPUs (AMD EPYC).", "r²SCAN+rVV10, PBEsol, LDA, RPBE, TASK band edges of the film's bulk crystal in VASP (12 atoms): 110 s on 32 vCPUs (AMD EPYC).", "HSE06 band edges of the film's bulk crystal in VASP (12 atoms): 2,856 s on 32 vCPUs (AMD EPYC).", "r²SCAN+rVV10 Berry phases and PBEsol optical permittivity of the film's bulk crystal in VASP (12 atoms): 1,084 s on 32 vCPUs (AMD EPYC).", "r²SCAN+rVV10 relaxation of an electrode's bulk crystal in VASP (6 atoms): 665 s on 16 vCPUs (AMD EPYC).", "r²SCAN+rVV10 relaxation and single points of a molecule in VASP, 2 runs (2 atoms): 257 to 313 s each on 16 vCPUs (AMD EPYC).", "search for an interface's structure with the learned potential PET-MAD, 4 runs (162 atoms): 974 to 1,305 s each on 32 vCPUs (AMD EPYC).", "first relaxation of a capacitor with the learned potential PET-MAD, 18 runs (198 to 234 atoms): 19 to 31 s each on 8 vCPUs (AMD EPYC, Intel Xeon).", "r²SCAN+rVV10 relaxation of a capacitor in VASP, with steps from PET-MAD, 19 runs (198 to 234 atoms): 2,552 to 11,093 s each on 32 vCPUs (AMD EPYC, Intel Xeon).", "r²SCAN+rVV10 single point of a capacitor in VASP, with Bader charges by critic2, 3 runs (234 atoms): 2,506 to 4,680 s each on 32 vCPUs (AMD EPYC).", "PBEsol, LDA, RPBE single points of a capacitor in VASP, 3 runs (234 atoms): 1,824 to 2,836 s each on 32 vCPUs (AMD EPYC, Intel Xeon).", "PBEsol single point of a capacitor in VASP, 3 runs (234 atoms): 1,495 to 3,593 s each on 32 vCPUs (AMD EPYC).", "r²SCAN+rVV10 single point of a capacitor with spin in VASP, 3 runs (234 atoms): 3,548 to 4,311 s each on 32 vCPUs (AMD EPYC).", "TASK single point of a capacitor in VASP, 3 runs (234 atoms): 1,927 to 2,730 s each on 32 vCPUs (AMD EPYC, Intel Xeon).", "r²SCAN+rVV10 band edges and Berry phase of a crystal that repeats the film's middle in VASP, 3 runs (12 atoms): 71 to 96 s each on 32 vCPUs (AMD EPYC, Intel Xeon)."]}